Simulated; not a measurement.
{"formula": "Tl3CrS3", "space_group": "P2_1/m", "property": "Bader charges", "method": {"name": "r²SCAN+rVV10, with Bader's analysis of the density", "program": "our DFT code", "known_error": "In our tests on over 100 crystals, our DFT code's and VASP's mean charges of an element differed by 0.01 e in the median, and by about 0.3 e at most, in perchlorates, where our DFT code's match a calculation with all the electrons."}, "notes": ["Sites are numbered by element in the order of the structure's list, and are given only where an element's atoms differ by 0.05 e or more.", "A Bader charge is not an oxidation state: in a salt it's usually smaller, and in an alloy it also counts how the atoms share the space.", "Our own script averages the atoms' charges, and gives any maximum of the density on a bond between two like atoms of a non-metal or metalloid to those atoms.", "The values leave out spin–orbit coupling.", "The remaining notes are on the crystal's structure and ground state.", "Without a U, the gap in r²SCAN+rVV10 of a compound with moments on an open d shell can be several times too narrow.", "r²SCAN+rVV10 can choose the wrong magnetic order, or give one to a crystal that really has none."], "caution": "The crystal's structure or ground state is in some doubt; see the notes after the results.", "values": {"mean_charges_e": {"Tl": 0.51, "Cr": 1.41, "S": -0.99}, "charges_of_unlike_sites_e": {"Tl1": 0.56, "Tl2": 0.47, "Tl3": 0.51}, "mean_basin_volumes_Å3": {"Tl": 28.9, "Cr": 10.1, "S": 23.5}}, "structure": {"cell": {"a": 8.212, "b": 3.708, "c": 11.001, "beta": 91.56}, "sites": [["Tl", "2e", 0.1116, 0.25, 0.3526], ["Tl", "2e", 0.1429, 0.25, 0.8696], ["Tl", "2e", 0.6587, 0.25, 0.8798], ["Cr", "2e", 0.6092, 0.25, 0.3882], ["S", "2e", 0.1902, 0.25, 0.6057], ["S", "2e", 0.5849, 0.25, 0.6051], ["S", "2e", 0.5973, 0.25, 0.1643]], "relaxed_in": "r²SCAN+rVV10", "starting_structure": "a calculated one from the Alexandria database"}, "ground_state": {"method": "r²SCAN+rVV10", "program": "our DFT code", "energy_above_hull_meV_per_atom": 10, "magnetic_order": "antiferromagnetic", "kind_of_order_is_decided_in_this_method": false}, "notes_on_the_results": {"notes": ["The remaining notes are on the crystal's structure and ground state.", "The magnetic order is undecided, since the lowest states are too close to rank with confidence.", "The gap depends on the order: in r²SCAN+rVV10 and on the same k-points, another state, with a net moment of 3.0 μB per formula unit, has a gap that is 0.06 eV narrower."]}, "run_times": {"this_property": ["Our DFT code, r²SCAN+rVV10 single point with Bader charges (28 atoms, 60 k-points, spin-polarised): 67 s on 16 vCPUs (AMD EPYC)."]}}